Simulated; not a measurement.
{"formula": "C22H18CuLu2N2O18", "space_group": "P-1", "property": "magnetic ground state among collinear orders", "method": {"name": "r²SCAN+rVV10", "program": "dft", "known_error": "On insulators without a U in our tests, it told rightly whether a magnet has a net moment or is an antiferromagnet in 124 of 135, missed measured ordered moments by 0.4 μB on average, and gave an order to 9 of 22 that really have none. Its competing phases and elements may have used any of our builds. Put on one zero, their energies agreed within 0.13 meV per atom in nine of ten, but about one magnetic run in fifty ended in another state."}, "notes": ["The moments are spins alone, and a site's is that within a sphere whose radius is about 0.4 of its atom's shortest bond.", "A label such as O4 counts that element's sites, in the structure's order.", "r²SCAN binds monovalent Cu in oxides too weakly against divalent Cu and the metal, by about 0.1 eV for each Cu atom in our test against measurement. So it makes Cu₂O unstable against CuO and Cu, though the real one is stable.", "Without a U, the gap in r²SCAN+rVV10 of a compound with moments on an open d shell can be several times too narrow."], "caution": "Some of these results are doubtful; see the notes after them.", "values": {"magnetic_order": "ferromagnetic", "kind_of_order_is_decided_in_this_method": false, "net_moment_μB_per_formula_unit": 1.0, "magnetisation_T": 0.019, "site_moments_μB": {"N": 0.05, "Cu": 0.67, "O4": 0.06}, "list_of_orders": [{"order": "spins opposed in all of the Cu–Cu pairs at 6.44 Å, all at 7.84 Å and all at 12.94 Å", "energy_meV_per_magnetic_atom": -0.1}, {"order": "spins opposed in all of the Cu–Cu pairs at 6.44 Å, all at 7.84 Å and none at 12.94 Å", "energy_meV_per_magnetic_atom": -0.1}, {"order": "spins opposed in none of the Cu–Cu pairs at 6.44 Å, all at 7.84 Å and all at 12.94 Å", "energy_meV_per_magnetic_atom": -0.1}, {"order": "spins opposed in none of the Cu–Cu pairs at 6.44 Å, all at 7.84 Å and none at 12.94 Å", "energy_meV_per_magnetic_atom": -0.1}, {"order": "parallel spins", "energy_meV_per_magnetic_atom": 0}]}, "structure": {"cell": {"a": 6.441, "b": 7.844, "c": 12.94, "alpha": 102.75, "beta": 91.58, "gamma": 101.37}, "sites": [["N", "2i", 0.2158, 0.8909, 0.0504], ["H", "2i", 0.0033, 0.9457, 0.3653], ["H", "2i", 0.0799, 0.6302, 0.9804], ["H", "2i", 0.1083, 0.2247, 0.2963], ["H", "2i", 0.1444, 0.8242, 0.2715], ["H", "2i", 0.1585, 0.2982, 0.4211], ["H", "2i", 0.2175, 0.8918, 0.5152], ["H", "2i", 0.3802, 0.9946, 0.4275], ["H", "2i", 0.3271, 0.2722, 0.8338], ["H", "2i", 0.3647, 0.5113, 0.0613], ["Lu", "2i", 0.4283, 0.5751, 0.6475], ["Cu", "1a", 0, 0, 0], ["C", "2i", 0.0869, 0.8349, 0.3505], ["C", "2i", 0.0734, 0.3322, 0.6487], ["C", "2i", 0.2124, 0.7166, 0.0319], ["C", "2i", 0.2707, 0.873, 0.4351], ["C", "2i", 0.2702, 0.9173, 0.7745], ["C", "2i", 0.3518, 0.1997, 0.1193], ["C", "2i", 0.3733, 0.6535, 0.0746], ["C", "2i", 0.3743, 0.0107, 0.1123], ["C", "2i", 0.3884, 0.7226, 0.4151], ["C", "2i", 0.4559, 0.0422, 0.8437], ["C", "2i", 0.4574, 0.2252, 0.8653], ["O", "2i", 0.0893, 0.9222, 0.8045], ["O", "2i", 0.1367, 0.3626, 0.5603], ["O", "2i", 0.153, 0.4391, 0.7342], ["O", "2i", 0.2038, 0.2206, 0.0598], ["O", "2i", 0.2215, 0.2863, 0.3525], ["O", "2i", 0.3087, 0.8243, 0.6864], ["O", "2i", 0.4491, 0.671, 0.3244], ["O", "2i", 0.4235, 0.6424, 0.4875], ["O", "2i", 0.4779, 0.3269, 0.1787]], "relaxed_in": "r²SCAN+rVV10", "starting_structure": "a measured one from the Crystallography Open Database"}, "ground_state": {"method": "r²SCAN+rVV10", "program": "dft", "energy_above_hull_meV_per_atom": 154}, "notes_on_the_results": {"notes": ["By their coarse meshes of k-points, the list's energies can be several meV off.", "The lowest orders that were compared lie within 1 meV per magnetic atom of each other, so in this method the crystal would order only below about 10 K, if at all, unless other pairs of spins couple more strongly.", "The magnetic order is undecided, since the lowest states are too close to rank with confidence. One of them has opposed spins and no net moment, and the values are for another.", "No state is clearly lower than this one, of those found from nine collinear starts. The list's distances and energies, per Cu, are from rougher runs with fewer k-points, on the structure relaxed from parallel spins. With the full k-points, and relaxed only where that promised a gain, the best other state lies 0.1 meV per Cu lower. That is so slight that parallel spins are shown by convention. The gap depends on the order: in r²SCAN+rVV10 and on the same k-points, another state, with opposed spins and no net moment, has a gap that is 0.06 eV wider. The list leaves out further states, from 0.0 up."]}}